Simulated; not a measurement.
{"formula": "W2SeS3", "space_group": "Pm", "property": "doping limits", "method": {"name": "r²SCAN+rVV10 supercells of the charged native defects, at one k-point, corrected for their size, and set against HSE06's band edges", "program": "VASP 6.6.1, with our DFT code for the band edges and the permittivity, and pydefect 0.10.1 for the correction", "known_error": "Where two crystals' limits differed by 0.75 eV or more, the one with the lower value had reached the higher measured carrier density in 26 of 26 p-type pairs, mostly against three oxides, and 36 of 47 n-type ones, and in wide gaps the limits can be too hopeful by 0.7 eV or more."}, "notes": ["The limits are from vacancies of W, Se and S; interstitial W, Se and S; the antisites S on W, Se on W, W on S and W on Se. Net charges are in brackets, with any spin. With its electrons paired, each is taken at its usual charges, or, if it has none, at growing charges of both signs, up to one that is too great for it, and beyond 4 only as far as its ions' full charges lead. Unpaired electrons are tried where one of those states has a level for them. A listed state needn't be the defect's stable one anywhere in the gap, and at a high charge may include carriers that the host traps beside it. The supercell has 48 atoms, and its images lie 9.7 Å apart. There, at one mean-value k-point, away from Γ, VASP relaxed 133 defect structures with PBEsol, and then, with r²SCAN+rVV10, each defect's best at each charge that it held. A relaxation stops, often at its first step in the second functional, once it is predicted to gain under 4 meV more in the first or 8 meV in the second, and that gain is counted. One that runs out of steps may have up to 50 meV left. The size correction (after Kumagai and Oba) uses a static permittivity of 5.7 to 13.7 by axis.", "A limit is the Fermi level at which the first of these native defects costs nothing, and says nothing of whether a dopant dissolves or is shallow.", "The remaining notes are on the crystal's structure and ground state.", "The gap in r²SCAN+rVV10 is typically 20 to 30% too narrow, by our tests.", "With spin–orbit coupling a gap in r²SCAN+rVV10 is usually too narrow, so it needn't be nearer the real one than the gap without."], "caution": "Some of these results are doubtful; see the notes after them.", "structure": {"cell": {"a": 5.544, "b": 3.204, "c": 7.343, "beta": 120.31}, "sites": [["W", "1a", 0, 0, 0], ["W", "1b", 0.4943, 0.5, 0.9994], ["Se", "1a", 0.8442, 0, 0.2696], ["S", "1a", 0.5032, 0, 0.758], ["S", "1b", -0.0016, 0.5, 0.7539], ["S", "1b", 0.3274, 0.5, 0.2443]], "relaxed_in": "r²SCAN+rVV10", "starting_structure": "a calculated one from the Open Quantum Materials Database"}, "values": {"host_band_gap_eV": 1.54, "p_type_limit_above_valence_band_eV": -1.67, "n_type_limit_below_conduction_band_eV": -0.88, "growth_for_these_limits": "the best for each doping"}, "ground_state": {"method": "r²SCAN+rVV10", "program": "our DFT code", "energy_above_hull_meV_per_atom": 3, "magnetic_order": "none"}, "notes_on_the_results": {"notes": ["Aligned by the mean electrostatic potential, HSE06's valence-band top lies 0.22 eV below r²SCAN+rVV10's, and its conduction-band bottom 0.18 eV above r²SCAN+rVV10's, whose gap is 1.13 eV with the supercell's settings. These values leave out spin–orbit coupling, which narrows the ground state's gap by 0.13 eV. The chemical potentials are bounded by the crystal's competing phases, calculated in our DFT code with r²SCAN+rVV10 at 0 K. Any lower form of its own formula is ignored. These energies put the crystal 3 meV per atom above its competing phases of other formulas, which is within the functional's error, so it is taken as level with them, which narrows the chemical potentials' range or fixes them.", "p-type limit: −1.67 eV, counted from the valence-band top into the gap, and so inside the band. Only with the Fermi level there would interstitial W (4+, spin 1) cost nothing. This is with chemical potentials, counted from the elements at 0 K, of −1.84 eV for W, 0.00 eV for Se and −0.45 eV for S, in equilibrium with elemental Se, solid WS₂ from the Materials Project and solid WSe₂ from the Materials Project.", "In that growth, with the Fermi level at the valence-band top, the formation energies, in the order in which the donors would pin it, are 6.68 eV for interstitial W (4+, spin 1), 5.75 eV for interstitial W (3+, spin 3/2), 8.00 eV for S on W (4+), 6.60 eV for S on W (3+, spin 1/2), 4.85 eV for Se on W (2+), 5.33 eV for S on W (2+), 5.41 eV for interstitial W (2+), 7.35 eV for W on Se (2+), 7.35 eV for W on S (2+), 3.96 eV for Se on W (+, spin 1/2), 4.63 eV for S on W (+, spin 1/2), 5.79 eV for interstitial W (+, spin 1/2), 7.14 eV for W on Se (+, spin 1/2) and 7.19 eV for W on S (+, spin 1/2). Where a defect costs more at a greater charge, by these energies it never takes that charge with the Fermi level in the gap. Interstitial W (4+, spin 1) has 5 S at 2.36 to 2.52 Å and 1 Se at 2.58 Å.", "n-type limit: −0.88 eV, counted from the conduction-band bottom into the gap, and so inside the band. Only with the Fermi level there would the Se vacancy (2−), the W vacancy (5−, spin 1/2) and the S vacancy (2−) cost nothing. This is with chemical potentials, counted from the elements at 0 K, of −0.77 eV for W, −0.53 eV for Se and −0.99 eV for S, in equilibrium with solid WS₂ from the Materials Project and solid WSe₂ from the Materials Project.", "In that growth, with the Fermi level at the conduction-band bottom, the formation energies, in the order in which the acceptors would pin it, are 1.76 eV for the Se vacancy (2−), 4.39 eV for the W vacancy (5−, spin 1/2), 1.76 eV for the S vacancy (2−), 3.57 eV for the W vacancy (4−), 3.40 eV for the W vacancy (3−, spin 1/2), 5.98 eV for S on W (4−), 5.98 eV for Se on W (4−), 5.10 eV for Se on W (3−, spin 1/2), 1.71 eV for the Se vacancy (−, spin 1/2), 1.72 eV for the S vacancy (−, spin 1/2), 5.25 eV for S on W (3−, spin 1/2), 7.34 eV for W on Se (4−), 8.20 eV for W on S (4−), 4.38 eV for Se on W (2−), 7.05 eV for W on Se (3−, spin 1/2), 4.78 eV for S on W (2−), 4.87 eV for interstitial S (2−), 5.48 eV for interstitial Se (2−), 6.08 eV for W on S (2−, spin 1), 6.43 eV for W on Se (2−), 4.72 eV for Se on W (−, spin 1/2), 5.09 eV for S on W (−, spin 1/2), 5.45 eV for W on Se (−, spin 3/2) and 5.56 eV for W on S (−, spin 3/2). Where a defect costs more at a greater charge, by these energies it never takes that charge with the Fermi level in the gap. Around the Se vacancy (2−), its 3 nearest W (at first 2.53 Å away) move by under 0.05 Å on average.", "The S vacancy (2+), the S vacancy (+), the Se vacancy (2+), the Se vacancy (+), interstitial W (5+), Se on W (4+), Se on W (3+), W on S (4+), W on S (3+), W on Se (4+) and W on Se (3+) are left out, since each doesn't hold that charge here, and takes electrons from the valence band or from distant atoms. Interstitial S (−), interstitial Se (−), S on W (6−), S on W (5−), Se on W (6−), Se on W (5−) and W on S (3−) are left out, since each doesn't hold that charge here, and gives electrons to the conduction band or to distant atoms. Whether a defect holds a charge was tested only in PBEsol or r²SCAN, so a state that is left out might be held with the Fermi level between r²SCAN's band edge and HSE06's. Both limits lie beyond r²SCAN's own band edges, so such a state could pin the Fermi level sooner. A hole or an electron in a wide orbital that is made of a band's own states is taken to move with that band's edge from r²SCAN to HSE06. The formation energies above include that change, which is 0.44 eV for S on W (2+), 0.44 eV for S on W (4+), 0.22 eV for S on W (+, spin 1/2), 0.22 eV for S on W (3+, spin 1/2), 0.44 eV for Se on W (2+), 0.37 eV for interstitial Se (2−), 0.37 eV for Se on W (4−), 0.18 eV for Se on W (3−, spin 1/2), 0.18 eV for W on S (2−, spin 1), 0.74 eV for W on S (4−), 0.37 eV for W on Se (2−), 0.37 eV for W on Se (4−) and 0.55 eV for W on Se (3−, spin 1/2). Far inside a band, a charge state that wasn't calculated can form first. So may one that the defect doesn't hold at the band's edge. Such a limit can therefore be too hopeful, by up to about 1 eV.", "The remaining notes are on the crystal's structure and ground state.", "The crystal's relaxation moved far from the starting structure."]}, "run_times": {"this_property": ["Our DFT code, r²SCAN single point, 2 runs (6 atoms): 7 s (72 k-points) and 13 s (320 k-points) on 4 vCPUs (AMD EPYC).", "Our DFT code, r²SCAN single point with band energies, 3 runs (6 atoms): from 6 s (180 k-points, bands at 4 k-points) to 18 s (72 k-points, bands at 165 k-points) on 4 vCPUs (AMD EPYC), summing to 33 s.", "Our DFT code, HSE06 single point with band energies (6 atoms, 144 k-points, bands at 3 k-points): 67 s on 16 vCPUs (AMD EPYC).", "Our DFT code, r²SCAN DFPT Γ-point phonons, permittivity and Born charges with their ground state (6 atoms, 140 k-points, further k-points of its own for the field's response): 30 s on 16 vCPUs (AMD EPYC).", "pydefect, finite-size charge corrections, 182 runs: 1 to 3 s each on 4 vCPUs, summing to 6.9 min.", "Its runs, timed or not, include those on the perfect crystal, and any on an element, but not those behind its hull of competing phases."]}}